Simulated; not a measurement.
{"material": "amorphous Ge₄₇Te₅₃", "nominal_atomic_percent": {"Ge": 47.0, "Te": 53.0}, "how_its_cells_were_made": "A learned potential (a NEP) cooled 6 melts of about 100 atoms (starting temperature 1200 K) at 0.7 to 2.1 K/ps, under 0.3 GPa, and another, PET-MAD, annealed them. VASP, in r²SCAN+rVV10 without spin, then relaxed each glass's atoms and volume at 0 K. The melts were cooled under a load, which was chosen to bring six trial glasses near their measured densities. So fast a quench leaves more disorder than a real glass has, and the composition may really crystallise or unmix.", "cell": "Number 2 of 6. One cell's values scatter about the glass's.", "atoms_in_the_cell": {"Ge": 47, "Te": 53}, "structure": {"method": "A learned potential's quench, last relaxed in r²SCAN+rVV10 by our DFT code.", "cubic_cell_side_angstrom": 14.604, "positions_angstrom": {"Ge": [[3.09, 1.36, 13.12], [12.17, 12.56, 8.84], [2.51, 6.97, 4.62], [6.42, 7.09, 10.98], [6.08, 12.88, 7.18], [0.11, 12.55, 4.21], [2.98, 8.38, 0.46], [5.29, 12.25, 3.72], [14.27, 9.18, 14.06], [13.18, 8.0, 4.52], [14.36, 4.53, 8.88], [5.96, 14.45, 2.55], [4.78, 5.76, 1.93], [13.47, 12.12, 11.07], [0.46, 6.02, 1.61], [11.45, 5.47, 14.34], [11.99, 0.18, 6.31], [8.94, 4.79, 14.11], [6.15, 9.17, 8.32], [7.19, 8.39, 14.33], [10.47, 10.59, 5.68], [7.2, 2.25, 5.44], [1.14, 1.63, 9.03], [13.84, 2.03, 12.18], [8.12, 9.02, 3.55], [14.35, 0.6, 1.54], [8.96, 12.61, 0.61], [9.26, 0.81, 5.31], [6.99, 4.75, 7.9], [3.99, 8.0, 7.87], [6.81, 4.33, 2.64], [5.04, 12.5, 9.4], [3.56, 4.76, 9.09], [2.2, 11.96, 0.6], [12.43, 4.2, 12.45], [5.49, 12.39, 13.45], [0.26, 8.55, 7.73], [12.11, 1.21, 2.61], [8.91, 12.09, 10.39], [11.03, 7.6, 3.15], [2.18, 14.13, 9.97], [11.21, 8.76, 11.65], [8.0, 1.45, 9.24], [9.68, 4.94, 10.19], [6.75, 1.18, 0.55], [11.69, 13.01, 12.59], [0.61, 1.37, 5.48]], "Te": [[10.78, 14.28, 10.44], [0.65, 8.37, 2.84], [10.53, 10.4, 9.03], [0.03, 13.78, 6.79], [0.8, 2.35, 14.47], [4.26, 13.89, 5.71], [2.59, 11.86, 8.78], [8.26, 6.87, 1.75], [13.16, 2.03, 8.91], [1.71, 0.31, 3.34], [6.63, 10.53, 6.13], [0.97, 6.77, 13.74], [11.41, 0.19, 14.44], [5.95, 4.45, 10.52], [8.4, 13.73, 3.41], [5.23, 2.21, 3.68], [4.94, 6.76, 14.01], [12.06, 13.43, 3.87], [8.73, 7.08, 12.37], [4.57, 5.75, 6.67], [0.78, 13.64, 12.1], [9.7, 3.22, 8.01], [6.06, 10.43, 10.65], [3.77, 14.05, 0.33], [2.41, 4.53, 2.62], [2.5, 9.35, 6.2], [14.14, 6.32, 6.34], [6.6, 11.16, 1.03], [12.81, 4.69, 1.89], [1.39, 3.43, 11.01], [12.38, 5.87, 10.35], [13.28, 10.27, 5.91], [5.85, 2.13, 7.69], [11.74, 8.09, 14.45], [2.94, 11.07, 2.9], [2.09, 2.97, 6.95], [12.87, 2.48, 5.01], [7.69, 14.22, 13.29], [5.14, 2.91, 14.07], [8.01, 4.71, 4.96], [2.84, 10.37, 13.24], [9.98, 3.04, 12.14], [13.95, 9.54, 11.36], [9.9, 11.02, 12.84], [4.8, 7.88, 3.42], [9.73, 7.94, 5.57], [14.25, 12.63, 0.75], [8.69, 2.68, 1.59], [8.52, 13.9, 7.49], [10.5, 10.28, 2.82], [8.0, 7.44, 8.76], [2.56, 7.2, 9.87], [4.61, 0.12, 10.8]]}}, "density": {"method": "The volume that VASP's r²SCAN+rVV10 gave after the learned potential's quench.", "known_error": "It was about 4% under the measured density in 32 chalcogenide glasses and films.", "g_per_cm3": 5.43}, "thermal_conductivity": {"method": "Calculated by the harmonic theory of Allen and Feldman, in r²SCAN+rVV10 without spin, by our plane-wave PAW DFT code. That relaxed the cell's atoms again at its volume, to 0.003 eV/Å, and found its force constants by perturbation theory, at 300 eV and Γ. They were interpolated to 4×4×4 wavevectors. The long-ranged forces of the Born charges are left out in this cell, where the filled and empty levels at that k-point, which may be a defect's, lie within 0.5 eV, and the levels there are smeared by 0.05 eV. A mode's diffusivity sums its couplings to the others by the heat flux, and we gave that sum's delta function a Gaussian's standard deviation of 0.33 meV, which is four spacings of the lower half of the modes. The modes have Bose–Einstein statistics, and the structure is frozen at every temperature. Anharmonicity, the long free paths of sound waves, any electrons' heat and a film's interfaces are left out.", "known_error": "It usually reads low, and it failed its check on changes. For about 35 chalcogenide glasses and films at room temperature, it gave a median of about 0.75 of the measured value, and 0.6 to 1.15 for eight in ten. Most bulk selenides read about 0.7, as did Ge₂Sb₂Te₅, the best-measured film, while one laboratory's films and two Te-rich glasses mostly read high. It followed the changes among bulk Ge–Ga–Se glasses, but among like tellurides it did worse than assuming none. Other temperatures are unchecked, and many such glasses soften or crystallise below 600 K.", "cautions": ["Some of these results are doubtful; see the notes after them."], "at_300_k_w_per_m_k": 0.149, "along_x_y_and_z_at_300_k_w_per_m_k": [0.14, 0.145, 0.163], "by_temperature_w_per_m_k": {"100 K": 0.139, "150 K": 0.145, "200 K": 0.148, "250 K": 0.149, "300 K": 0.149, "400 K": 0.15, "500 K": 0.15, "600 K": 0.15}, "notes_on_the_results": {"cautions": ["In this cell, some interpolated modes away from Γ are imaginary, and are left out."]}}, "notes_on_the_results": {"remarks": ["3 of the 6 melts showed Bragg peaks at first, and ended amorphous only when cooled again, faster."]}, "run_times": ["r²SCAN+rVV10 relaxation, perturbation theory and Allen–Feldman sums in our DFT code (100 atoms): 964 s on 16 vCPUs (AMD EPYC)."]}